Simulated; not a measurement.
{"material": "Co(0001) on PtSi(111) (MnP structure)", "family": "metal films on ceramics with which they would react", "design": {"metal": "Co(0001)", "substrate": "PtSi(111)"}, "interface": "Co(0001) on PtSi(111) (MnP structure)", "metal_structure": "hcp", "model": "A clean film on a clean face, at 0 K. It is strained to a common cell with at least six of its atoms to a layer, and never to a smaller one or a multiple of that, even where the two lattices match, so it usually meets the face at many different sites. The work of adhesion is the work to part them, or twice the metal's surface energy if that is less. The contact angle follows from it by the Young–Dupré equation.", "method": "r²SCAN+rVV10 with PAW at 450 eV, in the DFT code. The learned potential PET-MAD searched for the face's reconstruction and the film's placing, and DFT relaxed the lowest that it found, with the ceramic's lower half held and the film's outer layers rigid. There is no dipole correction. Each material's crystal and surface energy, and an insulator's band edges, were calculated once beforehand, and aren't among this design's timed runs.", "check_against_measurements": {"summary": "This method failed its check. On 45 pairs that would react, changes in the work of adhesion were 1.3 J/m² from those of liquid drops, mostly read at second hand, where 0.45 was allowed and predicting none gives 0.94. Under half of the large changes had the right sign. The drops' works were divided by 0.78, for temperature. A real drop lies on the products of its reaction, while this film lies on the unreacted crystal. The angle was not scored, and the height and any barrier are unchecked.", "properties": {}}, "known_limit": "The work to part is the strained film's, while the metal's surface energy is the unstrained one. The contact angle, the cap on the work of adhesion and any interface energy therefore mix the two, and may be biased where the strain changes the film's area by over 5%, as it does in this cell. The size of that bias wasn't calculated.", "warnings": ["The pair was screened for reactions by a potential with no spin, which can miss this metal's."], "work_of_adhesion_J_per_m2": 3.28, "work_to_part_J_per_m2": 3.28, "work_to_part_before_sides_relax_J_per_m2": 3.8, "work_to_part_by_PET_MAD_J_per_m2": 3.5, "given_back_as_sides_relax_J_per_m2": {"film": 0.19, "ceramic": 0.33}, "contact_angle_degrees": 73, "metal_surface_energy_J_per_m2": 2.55, "ceramic_surface_energy_mean_of_both_faces_J_per_m2": 1.62, "first_layer_above_highest_ceramic_atom_angstrom": 1.81, "first_layer_to_nearest_ceramic_atom": {"Co–Pt": {"least_angstrom": 2.42, "mean_angstrom": 2.81, "film_atoms": 16, "film_atoms_near_the_least": 9, "near_means_within_angstrom": 0.35}, "Co–Si": {"least_angstrom": 2.22, "mean_angstrom": 2.52, "film_atoms": 16, "film_atoms_near_the_least": 11, "near_means_within_angstrom": 0.35}}, "in_the_top_angstrom_of_a_cell_of_the_bare_face": "3 Pt and 3 Si", "area_angstrom2": 88.7, "film_principal_strains": [0.0613, -0.0068], "angle_as_laid_between_film_shortest_in_plane_bond_and_face_shortest_repeat_degrees": 19.7, "k_mesh": [4, 2, 1], "crystals": ["PtSi is indexed in Pnma, with a = 5.602 Å, b = 3.598 Å, c = 5.934 Å, as DFT relaxed it. It started from the Crystallography Open Database's entry 2106969, which PET-MAD relaxed first."], "structure_relaxed_by_PET_MAD": {"cell_angstrom": [[6.658, 0.0, 0.0], [2.769, 13.324, 0.0], [0.0, 0.0, 28.003]], "elements": ["Pt", "Pt", "Si", "Si", "Pt", "Pt", "Si", "Si", "Si", "Si", "Pt", "Pt", "Si", "Si", "Pt", "Pt", "Pt", "Pt", "Si", "Si", "Pt", "Pt", "Si", "Si", "Si", "Si", "Pt", "Pt", "Si", "Si", "Pt", "Pt", "Pt", "Pt", "Si", "Si", "Pt", "Pt", "Si", "Si", "Si", "Si", "Pt", "Pt", "Si", "Si", "Pt", "Pt", "Pt", "Pt", "Si", "Si", "Pt", "Pt", "Si", "Si", "Si", "Si", "Pt", "Pt", "Si", "Si", "Pt", "Pt", "Co", "Co", "Co", "Co", "Co", "Co", "Co", "Co", "Co", "Co", "Co", "Co", "Co", "Co", "Co", "Co", "Co", "Co", "Co", "Co", "Co", "Co", "Co", "Co", "Co", "Co", "Co", "Co", "Co", "Co", "Co", "Co", "Co", "Co", "Co", "Co", "Co", "Co", "Co", "Co", "Co", "Co", "Co", "Co", "Co", "Co", "Co", "Co", "Co", "Co", "Co", "Co", "Co", "Co", "Co", "Co", "Co", "Co", "Co", "Co", "Co", "Co", "Co", "Co"], "positions_angstrom": [[6.367, 6.49, 5.5], [4.423, 13.152, 5.5], [4.056, 5.944, 5.728], [8.77, 12.606, 5.728], [4.206, 0.935, 6.179], [2.261, 7.597, 6.179], [5.86, 2.681, 6.113], [3.916, 9.343, 6.113], [1.598, 2.088, 5.836], [6.312, 8.749, 5.836], [3.238, 3.707, 6.345], [7.952, 10.369, 6.345], [1.461, 5.281, 6.524], [6.174, 11.943, 6.524], [5.624, 4.694, 7.447], [3.679, 11.356, 7.447], [6.607, 0.835, 7.76], [4.662, 7.497, 7.76], [4.127, 0.504, 8.471], [2.183, 7.166, 8.471], [2.303, 2.1, 8.751], [7.017, 8.762, 8.751], [3.786, 3.994, 8.802], [8.5, 10.656, 8.802], [6.461, 2.941, 8.902], [4.517, 9.603, 8.902], [1.311, 4.856, 9.015], [6.024, 11.518, 9.015], [6.176, 6.468, 9.291], [4.232, 13.13, 9.291], [3.64, 6.087, 10.049], [8.354, 12.748, 10.049], [4.617, 2.15, 10.428], [2.687, 8.821, 10.394], [2.182, 1.726, 11.183], [6.874, 8.463, 11.244], [7.044, 3.363, 11.321], [5.014, 10.001, 11.353], [1.855, 5.36, 11.539], [6.532, 11.975, 11.561], [4.546, 4.294, 11.56], [2.556, 10.882, 11.692], [6.052, 6.132, 11.657], [4.066, 12.76, 11.658], [6.082, 1.017, 11.972], [4.194, 7.764, 12.05], [3.523, 0.641, 12.906], [1.692, 7.375, 12.779], [2.746, 3.633, 12.902], [7.284, 10.298, 13.036], [6.784, 2.964, 13.679], [5.224, 10.301, 14.785], [5.182, 4.561, 14.097], [3.09, 11.231, 14.106], [4.658, 13.0, 14.744], [6.917, 5.974, 14.876], [2.709, 5.224, 14.786], [7.25, 12.146, 14.756], [6.021, 0.674, 14.336], [4.11, 7.17, 14.31], [4.287, 2.32, 14.735], [2.48, 8.918, 14.79], [1.872, 2.041, 14.809], [6.641, 8.321, 14.738], [0.089, 1.894, 16.697], [2.128, 3.601, 16.748], [1.719, 6.024, 16.668], [1.469, 8.6, 16.797], [4.414, 2.733, 16.854], [4.091, 5.249, 16.607], [3.72, 7.755, 16.77], [3.488, 10.172, 16.584], [3.206, 12.71, 16.589], [6.377, 4.351, 16.619], [6.022, 6.909, 16.757], [5.771, 9.402, 16.809], [5.63, 11.885, 16.456], [2.423, 0.957, 16.888], [7.893, 11.072, 16.711], [7.543, 13.559, 16.688], [0.926, 0.692, 18.603], [2.977, 2.424, 18.65], [2.701, 4.937, 18.599], [2.324, 7.382, 18.605], [5.33, 1.573, 18.63], [5.023, 4.141, 18.613], [4.639, 6.564, 18.61], [4.351, 9.102, 18.602], [4.103, 11.583, 18.543], [0.644, 3.252, 18.566], [6.975, 5.709, 18.597], [6.672, 8.212, 18.661], [6.431, 10.754, 18.585], [6.128, 13.17, 18.63], [2.087, 9.916, 18.624], [8.424, 12.388, 18.606], [0.088, 1.88, 20.5], [2.099, 3.545, 20.5], [1.785, 6.044, 20.5], [1.472, 8.542, 20.5], [4.422, 2.712, 20.5], [4.109, 5.211, 20.5], [3.796, 7.709, 20.5], [3.483, 10.207, 20.5], [3.17, 12.705, 20.5], [6.433, 4.378, 20.5], [6.12, 6.876, 20.5], [5.807, 9.374, 20.5], [5.494, 11.873, 20.5], [2.412, 1.047, 20.5], [7.818, 11.04, 20.5], [7.504, 13.538, 20.5], [0.967, 0.769, 22.504], [2.978, 2.435, 22.504], [2.664, 4.933, 22.504], [2.351, 7.431, 22.504], [5.301, 1.602, 22.504], [4.988, 4.1, 22.504], [4.675, 6.599, 22.504], [4.362, 9.097, 22.504], [4.049, 11.595, 22.504], [0.654, 3.268, 22.504], [6.999, 5.766, 22.504], [6.686, 8.264, 22.504], [6.373, 10.762, 22.504], [6.06, 13.26, 22.504], [2.038, 9.93, 22.504], [8.383, 12.428, 22.504]]}, "structure_relaxed_by_DFT": {"cell_angstrom": [[6.658, 0.0, 0.0], [2.769, 13.324, 0.0], [0.0, 0.0, 28.003]], "elements": ["Pt", "Pt", "Si", "Si", "Pt", "Pt", "Si", "Si", "Si", "Si", "Pt", "Pt", "Si", "Si", "Pt", "Pt", "Pt", "Pt", "Si", "Si", "Pt", "Pt", "Si", "Si", "Si", "Si", "Pt", "Pt", "Si", "Si", "Pt", "Pt", "Pt", "Pt", "Si", "Si", "Pt", "Pt", "Si", "Si", "Si", "Si", "Pt", "Pt", "Si", "Si", "Pt", "Pt", "Pt", "Pt", "Si", "Si", "Pt", "Pt", "Si", "Si", "Si", "Si", "Pt", "Pt", "Si", "Si", "Pt", "Pt", "Co", "Co", "Co", "Co", "Co", "Co", "Co", "Co", "Co", "Co", "Co", "Co", "Co", "Co", "Co", "Co", "Co", "Co", "Co", "Co", "Co", "Co", "Co", "Co", "Co", "Co", "Co", "Co", "Co", "Co", "Co", "Co", "Co", "Co", "Co", "Co", "Co", "Co", "Co", "Co", "Co", "Co", "Co", "Co", "Co", "Co", "Co", "Co", "Co", "Co", "Co", "Co", "Co", "Co", "Co", "Co", "Co", "Co", "Co", "Co", "Co", "Co", "Co", "Co"], "positions_angstrom": [[6.367, 6.49, 5.5], [4.423, 13.152, 5.5], [4.056, 5.944, 5.728], [8.77, 12.606, 5.728], [4.206, 0.935, 6.179], [2.261, 7.597, 6.179], [5.86, 2.681, 6.113], [3.916, 9.343, 6.113], [1.598, 2.088, 5.836], [6.312, 8.749, 5.836], [3.238, 3.707, 6.345], [7.952, 10.369, 6.345], [1.461, 5.281, 6.524], [6.174, 11.943, 6.524], [5.624, 4.694, 7.447], [3.679, 11.356, 7.447], [6.607, 0.835, 7.76], [4.662, 7.497, 7.76], [4.127, 0.504, 8.471], [2.183, 7.166, 8.471], [2.303, 2.1, 8.751], [7.017, 8.762, 8.751], [3.786, 3.994, 8.802], [8.5, 10.656, 8.802], [6.461, 2.941, 8.902], [4.517, 9.603, 8.902], [1.311, 4.856, 9.015], [6.024, 11.518, 9.015], [6.176, 6.468, 9.291], [4.232, 13.13, 9.291], [3.64, 6.087, 10.049], [8.354, 12.748, 10.049], [4.638, 2.147, 10.394], [2.698, 8.824, 10.372], [2.163, 1.762, 11.153], [6.855, 8.479, 11.192], [7.016, 3.396, 11.344], [4.995, 10.036, 11.354], [1.842, 5.351, 11.502], [6.525, 11.982, 11.528], [4.528, 4.29, 11.538], [2.537, 10.89, 11.641], [6.022, 6.162, 11.646], [4.047, 12.771, 11.651], [6.113, 1.06, 11.937], [4.197, 7.793, 12.031], [3.517, 0.672, 12.85], [1.694, 7.377, 12.724], [2.717, 3.617, 12.887], [7.297, 10.266, 12.964], [6.817, 3.006, 13.738], [5.138, 10.244, 14.655], [5.105, 4.59, 14.039], [3.022, 11.258, 14.08], [4.617, 13.014, 14.584], [6.834, 5.987, 14.766], [2.568, 5.395, 14.552], [7.168, 12.173, 14.584], [6.019, 0.666, 14.29], [4.057, 7.223, 14.316], [4.327, 2.36, 14.603], [2.362, 8.948, 14.72], [1.925, 2.033, 14.873], [6.573, 8.315, 14.638], [-0.094, 1.84, 16.688], [1.824, 3.602, 16.81], [1.57, 5.984, 16.676], [1.294, 8.494, 16.793], [4.126, 2.644, 16.792], [3.912, 5.262, 16.557], [3.556, 7.741, 16.785], [3.431, 10.187, 16.557], [3.074, 12.639, 16.542], [6.146, 4.318, 16.636], [5.878, 6.892, 16.714], [5.656, 9.357, 16.785], [5.568, 11.838, 16.338], [2.268, 0.811, 16.935], [7.82, 10.961, 16.62], [7.468, 13.504, 16.667], [0.801, 0.594, 18.659], [2.806, 2.285, 18.707], [2.596, 4.806, 18.623], [2.252, 7.249, 18.666], [5.146, 1.448, 18.626], [4.858, 3.971, 18.606], [4.556, 6.438, 18.634], [4.32, 8.942, 18.68], [4.097, 11.456, 18.487], [0.483, 3.1, 18.645], [6.872, 5.589, 18.589], [6.612, 8.07, 18.688], [6.399, 10.618, 18.595], [6.046, 13.029, 18.653], [2.076, 9.777, 18.608], [8.385, 12.26, 18.551], [-0.103, 1.886, 20.629], [1.908, 3.552, 20.629], [1.594, 6.05, 20.629], [1.281, 8.548, 20.629], [4.232, 2.719, 20.629], [3.918, 5.217, 20.629], [3.605, 7.715, 20.629], [3.292, 10.214, 20.629], [2.979, 12.712, 20.629], [6.242, 4.384, 20.629], [5.929, 6.882, 20.629], [5.616, 9.381, 20.629], [5.303, 11.879, 20.629], [2.221, 1.053, 20.629], [7.627, 11.046, 20.629], [7.314, 13.544, 20.629], [0.776, 0.776, 22.632], [2.787, 2.441, 22.632], [2.474, 4.939, 22.632], [2.16, 7.438, 22.632], [5.11, 1.608, 22.632], [4.797, 4.107, 22.632], [4.484, 6.605, 22.632], [4.171, 9.103, 22.632], [3.858, 11.601, 22.632], [0.463, 3.274, 22.632], [6.808, 5.772, 22.632], [6.495, 8.27, 22.632], [6.182, 10.769, 22.632], [5.869, 13.267, 22.632], [1.847, 9.936, 22.632], [8.192, 12.434, 22.632]]}, "notes_on_the_results": {"warnings": ["By PET-MAD's energies of known phases, these two would react, by 0.23 eV an atom. This is their contact before any new phase has grown."]}, "run_times": ["search of a film's placings with PET-MAD (128 atoms): 192 s on 16 vCPUs (AMD EPYC).", "r²SCAN+rVV10 relaxation of a slab (128 atoms): 911 s on 60 vCPUs (AMD EPYC).", "r²SCAN+rVV10 relaxation of a slab, 4 runs (64 atoms): 131 to 2,965 s each on 16 vCPUs (Intel Xeon)."]}